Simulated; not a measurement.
{"formula": "MgAu5In4", "space_group": "P1", "property": "electric field gradients and quadrupole couplings", "method": {"name": "r²SCAN", "program": "dft", "known_error": "These runs use's own PAW data, which differ from the ground state's."}, "notes": ["The gradients are for atoms at rest. Vzz is the tensor's principal value of largest size. A coupling is the size of eQVzz/h, for the isotope's tabulated quadrupole moment Q (Stone, IAEA, INDC(NDS)-0833, 2021). A site's number counts its element's sites in the structure's order.", "Spin–orbit coupling is left out, which can move the gradients at and beside Au and In. In our tests it moved some heavy elements' by next to nothing, and Bi's in Bi₂Se₃ by over half."], "caution": "Some of these results are doubtful; see the notes after them.", "values": {"sites": {"Mg": {"Vzz_1e21_V_per_m2": 1.7, "asymmetry": 0.46, "isotope": "25Mg", "quadrupole_coupling_size_MHz": 8.2, "highest_NQR_line_MHz": 2.37}, "Au1": {"Vzz_1e21_V_per_m2": -9.39, "asymmetry": 0.34, "Vzz_axis": "at 12° to its shortest bond (to In)", "isotope": "197Au", "quadrupole_coupling_size_MHz": 124, "highest_NQR_line_MHz": 63.3}, "Au2": {"Vzz_1e21_V_per_m2": -11.9, "asymmetry": 0.69, "Vzz_axis": "at 60° to its shortest bond (to Mg)", "isotope": "197Au", "quadrupole_coupling_size_MHz": 157, "highest_NQR_line_MHz": 84.6}, "Au3": {"Vzz_1e21_V_per_m2": -15.3, "asymmetry": 0.76, "Vzz_axis": "at 80° to its shortest bond (to Mg)", "isotope": "197Au", "quadrupole_coupling_size_MHz": 203, "highest_NQR_line_MHz": 111}, "Au4": {"Vzz_1e21_V_per_m2": -16.7, "asymmetry": 0.76, "Vzz_axis": "at 46° to its shortest bond (to In)", "isotope": "197Au", "quadrupole_coupling_size_MHz": 220, "highest_NQR_line_MHz": 120}, "Au5": {"Vzz_1e21_V_per_m2": 7.66, "asymmetry": 0.46, "Vzz_axis": "at 82° to its shortest bond (to Au)", "isotope": "197Au", "quadrupole_coupling_size_MHz": 101, "highest_NQR_line_MHz": 52.4}, "In1": {"Vzz_1e21_V_per_m2": -6.32, "asymmetry": 0.94, "isotope": "115In", "quadrupole_coupling_size_MHz": 118, "highest_NQR_line_MHz": 18.2}, "In2": {"Vzz_1e21_V_per_m2": 10.4, "asymmetry": 0.7, "isotope": "115In", "quadrupole_coupling_size_MHz": 195, "highest_NQR_line_MHz": 31.1}, "In3": {"Vzz_1e21_V_per_m2": -10.2, "asymmetry": 0.59, "isotope": "115In", "quadrupole_coupling_size_MHz": 190, "highest_NQR_line_MHz": 30.8}, "In4": {"Vzz_1e21_V_per_m2": 3.69, "asymmetry": 0.58, "isotope": "115In", "quadrupole_coupling_size_MHz": 69.0, "highest_NQR_line_MHz": 11.2}}}, "structure": {"cell": {"a": 5.587, "b": 5.818, "c": 7.212, "alpha": 96.93, "beta": 107.1, "gamma": 104.8}, "sites": [["Mg", "1a", 0, 0, 0], ["Au", "1a", 0.1694, 0.6392, 0.8071], ["Au", "1a", 0.3544, 0.2913, 0.3514], ["Au", "1a", 0.5481, 0.1033, 0.0336], ["Au", "1a", 0.7802, 0.8203, 0.5892], ["Au", "1a", 0.9903, 0.5275, 0.1439], ["In", "1a", 0.2774, 0.8728, 0.5086], ["In", "1a", 0.5453, 0.6701, 0.1736], ["In", "1a", 0.576, 0.4339, 0.7694], ["In", "1a", 0.8895, 0.2597, 0.4627]], "relaxed_in": "r²SCAN", "starting_structure": "a calculated one from the Alexandria database"}, "ground_state": {"method": "r²SCAN", "program": "dft", "energy_above_hull_meV_per_atom": 81, "magnetic_order": "none"}, "notes_on_the_results": {"notes": ["By Löwdin's projections in the DFT code, Au2's d orbitals hold 9.68 electrons, and dxy + dx²−y² − (dxz + dyz)/2 − dz² is +0.03, with z along the axis of Vzz; Au3's d orbitals hold 9.74 electrons, and dxy + dx²−y² − (dxz + dyz)/2 − dz² is +0.03, with z along the axis of Vzz; Au4's d orbitals hold 9.68 electrons, and dxy + dx²−y² − (dxz + dyz)/2 − dz² is +0.03, with z along the axis of Vzz. These counts move charge from anions to cations, so they compare only between sites with like neighbours, and to about 0.03 electron. A positive imbalance makes Vzz more positive, but uneven p orbitals, which aren't counted, often outweigh it.", "The gradient at Au1, Au2, Au3, Au4 and Au5 is less sure than the known error says. Those of linear gold(I) were 11 to 38% too small, and those of square-planar gold(III) up to 1.9 mm/s off, most of all where the measured one is near zero.", "At Mg, In1, In2, In3 and In4, a coarser mesh of k-points may change the gradient by up to a quarter, or by 0.04 × 10²¹ V/m² where it is small.", "Where the asymmetry is near 1, Vzz's sign and axis say little."]}, "run_times": {"this_property": ["r²SCAN single point with electric field gradients (10 atoms, 2,100 k-points): 77 s on 16 vCPUs (AMD EPYC).", "r²SCAN single point with electric field gradients on a coarser k-mesh as a check (10 atoms, 1,056 k-points): 2.5 min on 16 vCPUs (Intel Xeon).", "r²SCAN single point (10 atoms, 486 k-points): 60 s on 16 vCPUs (AMD EPYC).", "Together these used 76 vCPU-minutes."]}}